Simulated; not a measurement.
{"formula": "HfO2", "space_group": "Pca2_1", "property": "spontaneous polarisation and its reversal", "method": {"name": "r²SCAN, by the Berry phase along a path from a relaxed non-polar structure, at 0 K", "program": "The DFT code, with our own scripts for that structure, the path, the branch and the barrier", "known_error": "In our tests on 22 ferroelectric phases, the polarisation at 0 K was typically 28% from the one measured at finite temperature and usually too high, by half or more in all five with barriers under 5 meV per atom. At worst it was 6.6 times the measured one in SrBi₂Ta₂O₉ and 3.5 times in Sn₂P₂S₆, or 1.9 and 2.3 times other published values, which we took up only after seeing those misses. No measurement tests the barrier or the field."}, "notes": ["The polarisation is the change from the reference, a non-polar structure halfway to the reversed crystal, on the one branch that the Berry phase follows over 7 points of a path from there to the crystal, which are interpolated and not relaxed. It is the charge that this route carries, and one that moves other atoms, or turns whole molecules, can give another size or the opposite sign.", "The reference was relaxed with its symmetry held, and is given with its own axes, origin and order of sites.", "The ideal field comes from the path's steepest slope of the energy against the polarisation, with the whole crystal turning over at once. Real crystals switch at far lower fields, by moving the walls between domains, if they don't break down first.", "The values leave out spin–orbit coupling.", "The remaining notes are on the crystal's structure and ground state.", "The gap in r²SCAN is typically 20 to 30% too narrow, by our tests."], "caution": "Some of these results are doubtful; see the notes after them.", "values": {"spontaneous_polarisation_μC_per_cm2": 52.0, "switching_barrier_upper_bound_meV_per_atom": 31.1, "polar_well_depth_upper_bound_meV_per_atom": 6.2, "ideal_switching_field_upper_bound_MV_per_cm": 25.5, "its_components_along_the_axes_μC_per_cm2": {"c": -52.0}, "quanta_between_branches_μC_per_cm2": {"c": 60.7}, "shifts_along_the_polarisation_Å": {"Hf": 0.28, "O1": -0.28, "O2": 0.28}, "reference_band_gap_eV": 5.26, "reference_energy_above_the_crystal_meV_per_atom": 27.4, "reference_structure": {"space_group": "P4_2/nmc", "origin_choice": 2, "cell": {"a": 3.577, "c": 5.202}, "sites": [["Hf", "2a", 0.75, 0.25, 0.75], ["O", "4d", 0.25, 0.25, 0.0538]]}}, "structure": {"cell": {"a": 5.247, "b": 5.03, "c": 5.059}, "sites": [["Hf", "4a", 0.0325, 0.233, 0], ["O", "4a", 0.133, 0.43, 0.3604], ["O", "4a", 0.2321, 0.9612, 0.7499]], "relaxed_in": "r²SCAN", "starting_structure": "a calculated one from the Materials Project"}, "ground_state": {"method": "r²SCAN", "program": "dft", "energy_above_hull_meV_per_atom": 20, "magnetic_order": "none"}, "notes_on_the_results": {"notes": ["The shifts of the crystal's sites run from the reference to the crystal, and are measured from the mean of the O atoms. The largest shift in any direction is 0.56 Å, of O.", "The path has a hump, 61% of the way from the crystal to the reference. It may be far smaller or absent on a better path, and another route could be easier. Without the hump, the barrier would be the reference's own height.", "The path has a gap at every point that was calculated.", "Another reference, in space group Pbcn, lies 6.2 meV per atom above the crystal, so the polar well is at most that deep. Its unrelaxed path's barrier is 33.4 meV per atom. It gives the same polarisation.", "Of six possible references that were found, DFT was given only the two that a learned potential, PET-OMat, chose after relaxing each itself. No value here is the potential's.", "The remaining notes are on the crystal's structure and ground state.", "The crystal lies 20 meV per atom above another structure of this formula, a measured one (COD 1528988) in space group P2_1/c."]}, "run_times": {"this_property": ["The learned potential PET-OMat, screening of polarisation-switching paths (12 atoms, 6 paths): 20 s on 4 vCPUs (Intel Xeon).", "r²SCAN relaxation, 3 runs (12 atoms): from 8 s (72 k-points, 2 steps) to 2.1 min (96 k-points, 11 steps) on 4 vCPUs (AMD EPYC), summing to 3.5 min.", "r²SCAN single point, 3 runs: from 4 s (6 atoms, 576 k-points) to 23 s (12 atoms, 256 k-points) on 4 vCPUs, summing to 33 s.", "r²SCAN single point with band energies, 5 runs: from 3 s (6 atoms, 150 k-points, bands at 90 k-points) to 13 s (12 atoms, 72 k-points, bands at 92 k-points) on 4 vCPUs (AMD EPYC), summing to 36 s.", "r²SCAN single point with Berry-phase polarisation, 13 runs (12 atoms, 5×5×5 k-mesh): 17 to 59 s each on 4 vCPUs, summing to 5.5 min.", "Together these used 42 vCPU-minutes."]}}